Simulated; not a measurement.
{"formula": "TmCuAl", "space_group": "P-62m", "property": "relaxed structure and formation energy", "method": {"name": "r²SCAN", "program": "our DFT code", "known_error": "On compounds of trivalent lanthanides with 4f in the core in our tests, it missed measured volumes by 1.5% and five formation enthalpies by 0.1 eV per atom on average. Its competing phases and elements may have used one too. Put on one zero, their energies agreed within 0.13 meV per atom in nine of ten, but about one magnetic run in fifty ended in another state."}, "notes": ["A learned potential took the relaxation's first steps, and DFT finished it. No distortion of lower symmetry was looked for, except any that an order of spins or orbitals brings, so the crystal may be unstable against one.", "The hull is built from a list of measured and predicted phases of these elements, in the same method. Most of those were relaxed by a learned potential and then loosely by DFT, which in a few left the potential's cell as it was.", "The states at the Fermi level are averaged over about 0.1 eV.", "A label such as Cu1 counts that element's sites, in the structure's order.", "The formation energy is relative to hcp Tm (taken without spin, though weak 5d moments would lower it by about 25 meV per atom), fcc Cu and fcc Al.", "Tm is calculated as trivalent, with its 4f electrons held in the core, so their moment and levels are left out. Its PAW file is pslibrary's, regenerated with an added f projector that was set by agreement with VASP.", "Holding 4f in the core leaves false steps in formation energy from one lanthanide to the next. The energy above the hull mostly cancels these steps. A frozen 4f shell overstates the lanthanides' contraction. In our r²SCAN tests against measured cells, insulators' volumes were typically 2% too large with Pr or Nd and 1 to 2% too small with Dy to Tm, against 0.5% too large with Y, La or Lu."], "structure": {"cell": {"a": 6.922, "c": 3.945}, "sites": [["Tm", "3f", 0.4148, 0, 0], ["Cu", "1a", 0, 0, 0], ["Cu", "2d", "1/3", "2/3", 0.5], ["Al", "3g", 0.7639, 0, 0.5]], "relaxed_in": "r²SCAN", "before_relaxation": {"source": "a calculated one from the Materials Project", "space_group": "P-62m", "cell": {"a": 6.903, "c": 3.966}, "sites": [["Tm", "3f", 0.4146, 0, 0], ["Cu", "1a", 0, 0, 0], ["Cu", "2d", "1/3", "2/3", 0.5], ["Al", "3g", 0.7646, 0, 0.5]]}}, "values": {"formation_energy_eV_per_atom": -0.522, "energy_above_hull_meV_per_atom": 0, "band_gap_eV": 0.0, "states_at_fermi_level_per_eV_per_atom": 0.56, "unenhanced_sommerfeld_coefficient_mJ_per_K2_per_mol_of_atoms": 1.33, "density_g_per_cm3": 7.9, "volume_Å3_per_atom": 18.19, "magnetic_order_without_4f_moments": "none", "dimensions_of_bonding": 3, "is_polar": false, "nearest_neighbours_Å": {"Cu–Al": 2.56, "Tm–Cu": 2.87}, "neighbours": {"Tm": "5 Cu at 2.87 Å, 6 Al (2 at 3.12 and 4 at 3.18 Å) and 4 Tm at 3.61 Å", "Cu1": "6 Al at 2.56 Å and 3 Tm at 2.87 Å", "Cu2": "3 Al at 2.71 Å and 6 Tm at 2.87 Å", "Al": "4 Cu (2 at 2.56 and 2 at 2.71 Å), 2 Al at 2.83 Å and 6 Tm (2 at 3.12 and 4 at 3.18 Å)"}, "shortest_distances_of_other_pairs_Å": {"Cu–Cu": 3.94}, "lowest_mixture_of_other_formulas": [{"formula": "Tm2Cu2Al", "space_group": "P4/mbm", "share_of_atoms": 0.426, "formation_energy_eV_per_atom": -0.404, "structure_is_by_analogy": true}, {"formula": "Tm3CuAl5", "space_group": "P-62m", "share_of_atoms": 0.349, "formation_energy_eV_per_atom": -0.541, "structure_is_from": "Alexandria"}, {"formula": "Tm6Cu16Al7", "space_group": "Fm-3m", "share_of_atoms": 0.225, "formation_energy_eV_per_atom": -0.422, "structure_is_from": "the Materials Project"}], "energy_above_that_mixture_meV_per_atom": -66}, "notes_on_the_results": {"notes": ["Learned potentials relaxed some other structures of this formula and put them higher, and DFT didn't calculate them, so one may still be lower. The nearest are in space groups Pnma and Imma, and are estimated to lie about 40 and 75 meV per atom higher.", "The relaxed crystal is itself among the listed phases, one from the Materials Project, and the Materials Project or the COD lists a sample in its space group.", "No lower state came from starting with parallel or opposed spins."]}, "run_times": {"relaxation_and_ground_state": ["The learned potential PET-OMat, first guess at the structure, which DFT may not use (9 atoms): 8 s on 4 vCPUs (AMD EPYC).", "Our DFT code, r²SCAN single point, 9 runs: from 7 s (9 atoms, 225 k-points, light settings) to 22 s (18 atoms, 5×5×5 k-mesh, spin-polarised, light settings) on 4 vCPUs, summing to 1.8 min.", "Our DFT code, r²SCAN single point, 3 runs: from 3 s (9 atoms, 225 k-points, spin-polarised, light settings) to 4 s (18 atoms, 162 k-points, spin-polarised, light settings) on one H100 GPU, summing to 10 s.", "Our DFT code, r²SCAN single point, 2 runs (18 atoms, 180 k-points, spin-polarised, light settings): 71 to 75 s each on 16 vCPUs (Intel Xeon).", "Our DFT code, r²SCAN relaxation (9 atoms, 270 k-points, 12 steps): 5 s on one H100 GPU.", "Our DFT code, r²SCAN relaxation (9 atoms, 360 k-points, 5 steps): 21 s on 4 vCPUs (Intel Xeon 6975P-C).", "Our DFT code, r²SCAN relaxation (9 atoms, 637 k-points, 4 steps): 25 s on 16 vCPUs (Intel Xeon).", "Our DFT code, r²SCAN single point with band energies (9 atoms, 360 k-points, bands at 144 k-points): 3 s on one H100 GPU.", "Together these used 55 vCPU-minutes and 18 s of an H100."]}}